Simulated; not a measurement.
{"series": "Ions by the loss of Cl from GaClL (L neutral), in the gas", "what_changes": "the ligand L", "about": "These values are gathered from the members' own records, and the series may have further members that aren't given here. A pair of members is compared in the methods that have both. The methods disagree on it if two put it in opposite orders, each by more than any stated margin, and it's otherwise too close to tell if one is within that margin. Signs are counted likewise. A percentage is null where the mean size is within the margin. Agreement between methods doesn't show that they're right.", "quantities": [{"quantity": "the threshold at 0 K of dissociative attachment, with the electron on what is lost, in eV"}, {"quantity": "the threshold at 0 K of dissociative ionisation, in eV", "methods_and_checks": ["A threshold is the least energy that an electron has to bring for the parts at rest, with no barrier or resonance calculated, and a negative one means that the step gives out energy. Single points in PySCF, in a triple-zeta basis with diffuse functions (quadruple zeta for CCSD(T)), on ωB97X-D3(BJ) structures, with a shared spin–orbit shift and, unless the value is vertical, zero-point energy. A member may never have been made. Each ion has the lowest form that any start reached. Other isomers weren't searched for, and may lie lower. The check that follows covers only the members that are marked as within it. On 16 measured thresholds of dissociative ionisation (of halomethanes, three hydrides and three carbonyls), ωB97M-V is off by a mean of 0.25 eV (2.1%), which passes the limit of 3% that was set beforehand, as do its trends."], "members": [{"member": "e⁻ + GaCl(PH3) → Ga(PH3)⁺ + Cl + 2 e⁻ (L = PH3, phosphine)", "ωB97M-V": 10.02, "PBE0-D3(BJ)": 10.0, "r²SCAN-D4": 10.16, "B2GP-PLYP-D3(BJ)": 9.96, "CCSD(T)": 10.01}, {"member": "e⁻ + GaCl(AsH3) → Ga(AsH3)⁺ + Cl + 2 e⁻ (L = AsH3, arsine)", "ωB97M-V": 10.1, "PBE0-D3(BJ)": 10.08, "r²SCAN-D4": 10.24, "B2GP-PLYP-D3(BJ)": 10.03, "CCSD(T)": 10.08}, {"member": "e⁻ + GaCl(NH3) → Ga(NH3)⁺ + Cl + 2 e⁻ (L = NH3, ammine)", "ωB97M-V": 9.74, "PBE0-D3(BJ)": 9.76, "r²SCAN-D4": 9.91, "B2GP-PLYP-D3(BJ)": 9.71, "CCSD(T)": 9.73}, {"member": "e⁻ + GaCl(NMe3) → Ga(NMe3)⁺ + Cl + 2 e⁻ (L = NMe3, trimethylamine)", "ωB97M-V": 9.54, "PBE0-D3(BJ)": 9.53, "r²SCAN-D4": 9.67, "B2GP-PLYP-D3(BJ)": 9.46, "CCSD(T)": 9.5}, {"member": "e⁻ + GaCl(OH2) → Ga(OH2)⁺ + Cl + 2 e⁻ (L = OH2, aqua)", "ωB97M-V": 9.93, "PBE0-D3(BJ)": 9.99, "r²SCAN-D4": 10.15, "B2GP-PLYP-D3(BJ)": 9.92, "CCSD(T)": 9.94}], "agreement": {"margin": 0.05, "all methods": {"on_each_member's_sign": {"agree": 5, "disagree": 0}, "on_each_pair's_order": {"agree": 9, "disagree": 0, "too_close_to_tell": 1}}, "PBE0-D3(BJ) against ωB97M-V": {"on_each_member's_sign": {"agree": 5, "disagree": 0}, "on_each_pair's_order": {"agree": 9, "disagree": 0, "too_close_to_tell": 1}, "mean_difference": 0.006, "mean_absolute_difference_as_percent_of_the_mean_size": 0.3, "mean_absolute_difference_in_changes_between_members_as_percent_of_their_mean_size": 14.3}, "r²SCAN-D4 against ωB97M-V": {"on_each_member's_sign": {"agree": 5, "disagree": 0}, "on_each_pair's_order": {"agree": 9, "disagree": 0, "too_close_to_tell": 1}, "mean_difference": 0.16, "mean_absolute_difference_as_percent_of_the_mean_size": 1.6, "mean_absolute_difference_in_changes_between_members_as_percent_of_their_mean_size": 15.0}, "B2GP-PLYP-D3(BJ) against ωB97M-V": {"on_each_member's_sign": {"agree": 5, "disagree": 0}, "on_each_pair's_order": {"agree": 9, "disagree": 0, "too_close_to_tell": 1}, "mean_difference": -0.05, "mean_absolute_difference_as_percent_of_the_mean_size": 0.5, "mean_absolute_difference_in_changes_between_members_as_percent_of_their_mean_size": 12.9}, "CCSD(T) against ωB97M-V": {"on_each_member's_sign": {"agree": 5, "disagree": 0}, "on_each_pair's_order": {"agree": 10, "disagree": 0}, "mean_difference": -0.014, "mean_absolute_difference_as_percent_of_the_mean_size": 0.2, "mean_absolute_difference_in_changes_between_members_as_percent_of_their_mean_size": 7.9}}}, {"quantity": "the threshold at 0 K of dissociative attachment, with the electron on what remains, in eV"}]}